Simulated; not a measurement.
{"formula": "CsTlHgSe2", "space_group": "P2/c", "property": "Bader charges", "method": {"name": "r²SCAN+rVV10, with Bader's analysis of the density", "program": "our DFT code", "known_error": "In our tests on over 100 crystals, our DFT code's and VASP's mean charges of an element differed by 0.01 e in the median, and by about 0.3 e at most, in perchlorates, where our DFT code's match a calculation with all the electrons."}, "notes": ["A Bader charge is not an oxidation state: in a salt it's usually smaller, and in an alloy it also counts how the atoms share the space.", "Our own script averages the atoms' charges, and gives any maximum of the density on a bond between two like atoms of a non-metal or metalloid to those atoms.", "The values leave out spin–orbit coupling.", "The remaining notes are on the crystal's structure and ground state.", "The gap in r²SCAN+rVV10 is typically 20 to 30% too narrow, by our tests."], "caution": "The crystal's structure or ground state is in some doubt; see the notes after the results.", "values": {"mean_charges_e": {"Cs": 0.8, "Tl": 0.41, "Hg": 0.29, "Se": -0.75}, "mean_basin_volumes_Å3": {"Cs": 39.3, "Tl": 30.3, "Hg": 26.0, "Se": 36.6}}, "structure": {"cell": {"a": 7.821, "b": 6.32, "c": 6.996, "beta": 102.63}, "sites": [["Cs", "2e", 0, 0.237, 0.25], ["Tl", "2f", 0.5, 0.0468, 0.25], ["Hg", "2b", 0.5, 0.5, 0], ["Se", "4g", 0.2506, 0.2807, 0.8229]], "relaxed_in": "r²SCAN+rVV10", "starting_structure": "a calculated one from the Alexandria database"}, "ground_state": {"method": "r²SCAN+rVV10", "program": "our DFT code", "energy_above_hull_meV_per_atom": 40, "magnetic_order": "none"}, "notes_on_the_results": {"notes": ["The remaining notes are on the crystal's structure and ground state.", "The crystal's relaxation moved far from the starting structure."]}, "run_times": {"this_property": ["Our DFT code, r²SCAN+rVV10 single point with Bader charges (10 atoms, 120 k-points): 23 s on 16 vCPUs (Intel Xeon)."]}}